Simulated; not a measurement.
{"formula": "Co3O4", "space_group": "Fd-3m", "property": "relaxed structure and ground state", "method": {"name": "PBE+U (U = 3.32 eV on Co)", "program": "dft", "in_general": "The crystal is relaxed with density functional theory in a plane-wave PAW code, using PBE+U, with spin. That is PBE, a GGA functional, with Dudarev's U of 2.4 eV on V, 2.8 eV on Cr, 3.9 eV on Mn, 3.5 eV on Fe, 3.32 eV on Co, 6.2 eV on Ni, 4.38 eV on Mo and 6.2 eV on W. DFT starts from a learned potential's guess (PET-MAD or PET-OMat) where that lies near the starting structure, and from the starting structure too where the guess goes far. A few collinear magnetic orders are tried wherever a moment survives, and the relaxation keeps the starting symmetry unless such an order, or an order of the orbitals, lowers it. All this is at 0 K, for perfectly ordered crystals, without zero-point energy, spin–orbit coupling or long-range dispersion forces. Each U acts on the metal's d orbitals, made orthogonal to its neighbours' orbitals. The values are those that Wang et al. use (2021, Sci. Rep. 11, 15496), but we refitted V's, Cr's and Fe's to measured enthalpies, since theirs act on other orbitals and are too strong on these. With a U the d electrons can settle in several states. So where a magnetic ion's electrons have a choice of orbitals, or a magnet has little or no gap, the DFT code searches for the lowest state within the cell. Where its orbitals have less symmetry than the crystal, the atoms are free to follow.", "caveats": ["The reference energies of O₂, F₂, Cl₂ and each metal with a U, and most values of U, were fitted to measured formation enthalpies, which may have included this crystal's."]}, "caution": "Some of these results are doubtful; see the notes after them.", "values": {"volume_Å3_per_atom": 9.71, "density_g_per_cm3": 5.88, "formation_energy_eV_per_atom": -1.32, "band_gap_eV": 2.03, "least_direct_gap_eV": 2.12, "magnetic_order": "antiferromagnetic", "net_spin_moment_μB_per_formula_unit": 0.0, "largest_atomic_spin_moment_μB": 2.41}, "structure": {"origin_choice": 2, "cell": {"a": 8.163}, "sites": [["Co", "8a", 0.125, 0.125, 0.125], ["Co", "16d", 0.5, 0.5, 0.5], ["O", "32e", 0.2641, 0.2641, 0.2641]], "relaxed_in": "PBE+U (U = 3.32 eV on Co)", "starting_structure": "a measured one from the Crystallography Open Database", "before_relaxation": {"space_group": "Fd-3m", "origin_choice": 2, "cell": {"a": 8.082}, "sites": [["Co", "8a", 0.125, 0.125, 0.125], ["Co", "16d", 0.5, 0.5, 0.5], ["O", "32e", 0.2627, 0.2627, 0.2627]]}}, "measured": ["Measured at 301 K: a = 8.082 Å (Physics and Chemistry of Minerals 17, 168, 1990; COD 9005887). The relaxed volume is 3.0% larger. In the measured cell, the relaxed fractional coordinates put every atom within 0.02 Å of its measured place."], "notes_on_the_results": {"notes": ["Relaxed Co₃O₄: space group Fd-3m, 14 atoms in the primitive cell, 9.71 Å³ per atom, 5.88 g/cm³", "Neighbours: Co1 has 4 O at 1.97 Å [CoO₄ tetrahedron]. Co2 has 6 O at 1.93 Å [CoO₆ octahedron, angles 83 to 97°]. O has 4 Co (3 at 1.93 and 1 at 1.97 Å). The shortest Co–Co distance is 2.89 Å.", "Formation energy: −1.320 eV per atom, from Co's fitted energy and O₂'s fitted energy.", "Magnetism: antiferromagnetic, with no net moment. Spins are opposed in 3/4 of the Co1–Co1 pairs at 3.53 Å. The spins form (111) layers 1.2 to 3.5 Å apart, two up and two down. The moments within atomic spheres, whose radii are about 0.4 of each atom's shortest bond and so grow with it, are Co1 ±2.41, O ±0.03 μB.", "This is the lowest state found from 11 collinear starts. On the structure relaxed from parallel spins, rougher runs with fewer k-points give the states these energies in meV per magnetic atom, by the share of Co1–Co1 pairs that are opposed: this order (3/4 at 3.53 Å), −9.4; all at 3.53 Å, −9.1; half at 3.53 Å, −6.2; 1/4 at 3.53 Å, −0.3; parallel, 0. With the full k-points, and relaxed only where that promised a gain, this state lies 9.5 meV per magnetic atom below parallel spins. Relaxing this order promised next to no gain, so its structure is the one to which the parallel start relaxed. The list leaves out the state without moments, which lies at +3057. The atoms that count as magnetic here are 1/3 of the Co.", "Occupations of the d shells' natural orbitals, out of 1 for each spin, with U = 3.32 eV on Co: Co1, majority 0.99 × 5 and minority 0.98 × 2, 0.12 × 3; Co2, 0.99 × 3, 0.36, 0.35 in both spins.", "These electrons may settle in several states, and this is the lowest that a search found in this cell.", "Band gap (PBE+U): 2.03 eV, indirect. The least direct gap is 2.12 eV. That is in the zone of the magnetic cell, which is twice as large as the crystal's primitive cell and folds its bands."]}, "run_times": {"this_calculation": ["PBE+U single point, 21 runs: from 2 s (14 atoms, 4×4×4 k-mesh, light settings) to 2.2 min (14 atoms, 4×4×4 k-mesh, spin-polarised) on 4 vCPUs, summing to 7.5 min.", "PBE+U single point (28 atoms, 256 k-points, spin-polarised): 48 s on 16 vCPUs (Intel Xeon).", "PBE+U search for the lowest filling of the orbitals, 3 runs (spin-polarised, light settings): from 18 s (28 atoms, 16 k-points) to 87 s (14 atoms, 16 k-points) on 4 vCPUs, summing to 2.4 min.", "PBE+U relaxation (14 atoms, 4×4×4 k-mesh, spin-polarised, 7 steps): 68 s on 4 vCPUs (Intel Xeon).", "PBE+U single point with band energies, 3 runs (28 atoms, 256 k-points, spin-polarised): from 61 s (bands at 41 k-points) to 71 s (bands at 48 k-points) on 16 vCPUs (Intel Xeon), summing to 3.4 min.", "Together these used 1.8 vCPU-hours."]}}